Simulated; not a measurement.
{"formula": "SrPdZnSi2", "space_group": "I-4m2", "property": "relaxed structure and formation energy", "method": {"name": "r²SCAN", "program": "dft", "known_error": "On alloys and other crystals with few anions or none in our tests, it missed measured formation enthalpies by 0.05 eV per atom and volumes by 1.5% on average. Its competing phases and elements may have used one too. Put on one zero, their energies agreed within 0.13 meV per atom in nine of ten, but about one magnetic run in fifty ended in another state."}, "notes": ["A learned potential took the relaxation's first steps, and DFT finished it. No distortion of lower symmetry was looked for, except any that an order of spins or orbitals brings, so the crystal may be unstable against one.", "The hull is built from a list of measured and predicted phases of these elements, in the same method. Most of those were relaxed by a learned potential and then loosely by DFT, which in a few left the potential's cell as it was.", "In our tests the cohesive energies of 22 transition metals missed by 0.4 eV per atom on average, and a compound carries its elements' errors in proportion.", "The states at the Fermi level are averaged over about 0.1 eV.", "Our list of phases has no other structure of this formula, so none was compared."], "structure": {"cell": {"a": 4.242, "c": 10.266}, "sites": [["Sr", "2a", 0, 0, 0], ["Pd", "2c", 0, 0.5, 0.25], ["Zn", "2d", 0, 0.5, 0.75], ["Si", "4e", 0, 0, 0.3819]], "relaxed_in": "r²SCAN", "before_relaxation": {"source": "a calculated one from the Open Quantum Materials Database", "space_group": "I-4m2", "cell": {"a": 4.267, "c": 10.302}, "sites": [["Sr", "2a", 0, 0, 0], ["Pd", "2c", 0, 0.5, 0.25], ["Zn", "2d", 0, 0.5, 0.75], ["Si", "4e", 0, 0, 0.3829]]}}, "values": {"formation_energy_eV_per_atom": -0.583, "energy_above_hull_meV_per_atom": 0, "cohesive_energy_eV_per_atom": 3.92, "band_gap_eV": 0.0, "states_at_fermi_level_per_eV_per_atom": 0.3, "unenhanced_sommerfeld_coefficient_mJ_per_K2_per_mol_of_atoms": 0.71, "density_g_per_cm3": 5.67, "volume_Å3_per_atom": 18.48, "magnetic_order": "none", "dimensions_of_bonding": 3, "is_polar": false, "nearest_neighbours_Å": {"Si–Si": 2.42, "Pd–Si": 2.52, "Zn–Si": 2.52, "Sr–Si": 3.24}, "neighbours": {"Sr": "8 Si at 3.24 Å, 4 Pd at 3.33 Å and 4 Zn at 3.33 Å", "Pd": "4 Si at 2.52 Å, 4 Zn at 3.00 Å and 4 Sr at 3.33 Å", "Zn": "4 Si at 2.52 Å, 4 Pd at 3.00 Å and 4 Sr at 3.33 Å", "Si": "1 Si at 2.42 Å, 2 Pd at 2.52 Å, 2 Zn at 2.52 Å and 4 Sr at 3.24 Å"}, "lowest_mixture_of_other_formulas": [{"formula": "Sr2Pd3Si5", "space_group": "Ibam", "share_of_atoms": 0.4, "formation_energy_eV_per_atom": -0.656, "structure_is_from": "Alexandria"}, {"formula": "Sr2PdSi3", "space_group": "Fmmm", "share_of_atoms": 0.24, "formation_energy_eV_per_atom": -0.701, "structure_is_from": "Alexandria"}, {"formula": "SrZn2Si2", "space_group": "I4/mmm", "share_of_atoms": 0.2, "formation_energy_eV_per_atom": -0.361, "structure_is_by_analogy": true}, {"formula": "PdZn3", "space_group": "I4/mmm", "share_of_atoms": 0.16, "formation_energy_eV_per_atom": -0.376, "structure_is_from": "the Materials Project"}], "energy_above_that_mixture_meV_per_atom": -20}, "notes_on_the_results": {"notes": ["The formation energy is relative to fcc Sr (ferromagnetic in r²SCAN, unlike the real metal; the moments lower that metal by about 8 meV per Sr atom), fcc Pd (ferromagnetic in r²SCAN, unlike the real metal; the moments lower that metal by about 10 meV per Pd atom), hcp Zn and diamond Si.", "The relaxed crystal is itself among the listed phases, one from OQMD.", "No lower state came from starting with parallel or opposed spins."]}, "run_times": {"relaxation_and_ground_state": ["The learned potential PET-MAD, first guess at the structure, which DFT may not use (5 atoms): 10 s on 4 vCPUs (AMD EPYC).", "r²SCAN single point, 11 runs: from 6 s (5 atoms, 392 k-points, light settings) to 22 s (10 atoms, 216 k-points, spin-polarised, light settings) on 4 vCPUs (AMD EPYC), summing to 2.0 min.", "r²SCAN single point (10 atoms, 256 k-points, spin-polarised, light settings): 12 s on 16 vCPUs (AMD EPYC).", "r²SCAN relaxation, 2 runs (5 atoms): 13 s (400 k-points, 5 steps) and 18 s (972 k-points, 4 steps) on 4 vCPUs (AMD EPYC).", "r²SCAN single point with band energies (5 atoms, 512 k-points, bands at 210 k-points): 25 s on 4 vCPUs (AMD EPYC).", "Together these used 16 vCPU-minutes."]}}